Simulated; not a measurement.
{"formula": "BaSrCu2Sn4", "space_group": "Amm2", "property": "electric field gradients and quadrupole couplings", "method": {"name": "r²SCAN", "program": "dft", "known_error": "In our tests on 74 crystals, 83 quadrupole couplings of various elements lay typically 10% from the measured ones, and within 25% four times in five, though small ones can be far off."}, "notes": ["The gradients are for atoms at rest. Vzz is the tensor's principal value of largest size. A coupling is the size of eQVzz/h, for the isotope's tabulated quadrupole moment Q (Stone, IAEA, INDC(NDS)-0833, 2021). A site's number counts its element's sites in the structure's order.", "Spin–orbit coupling is left out, which can move the gradients at and beside Sn. In our tests it moved some heavy elements' by next to nothing, and Bi's in Bi₂Se₃ by over half."], "caution": "Some of these results are doubtful; see the notes after them.", "structure": {"cell": {"a": 4.604, "b": 4.719, "c": 19.464}, "sites": [["Ba", "2a", 0, 0, 0], ["Sr", "2b", 0.5, 0, 0.217], ["Cu", "2a", 0, 0, 0.7866], ["Cu", "2b", 0.5, 0, 0.4316], ["Sn", "2a", 0, 0, 0.3575], ["Sn", "2a", 0, 0, 0.6543], ["Sn", "2b", 0.5, 0, 0.568], ["Sn", "2b", 0.5, 0, 0.8571]], "relaxed_in": "r²SCAN", "starting_structure": "a calculated one from the Open Quantum Materials Database"}, "values": {"sites": {"Ba": {"Vzz_1e21_V_per_m2": -3.73, "asymmetry": 0.63, "isotope": "137Ba", "quadrupole_coupling_size_MHz": 21.3, "highest_NQR_line_MHz": 11.3}, "Sr": {"Vzz_1e21_V_per_m2": -1.5, "asymmetry": 0.56, "isotope": "87Sr", "quadrupole_coupling_size_MHz": 11.0, "highest_NQR_line_MHz": 1.79}, "Cu1": {"Vzz_1e21_V_per_m2": -1.46, "asymmetry": 0.34, "Vzz_axis": "along c (towards a neighbouring Sn)", "isotope": "63Cu", "quadrupole_coupling_size_MHz": 7.78, "highest_NQR_line_MHz": 3.96}, "Cu2": {"Vzz_1e21_V_per_m2": -0.98, "asymmetry": 0.4, "Vzz_axis": "along c (towards a neighbouring Sn)", "isotope": "63Cu", "quadrupole_coupling_size_MHz": 5.23, "highest_NQR_line_MHz": 2.69}, "Sn1": {"Vzz_1e21_V_per_m2": -19.1, "asymmetry": 0.12}, "Sn2": {"Vzz_1e21_V_per_m2": 9.16, "asymmetry": 0.15}, "Sn3": {"Vzz_1e21_V_per_m2": 8.44, "asymmetry": 0.42}, "Sn4": {"Vzz_1e21_V_per_m2": -19.0, "asymmetry": 0.39}}}, "ground_state": {"method": "r²SCAN", "program": "dft", "energy_above_hull_meV_per_atom": 15, "magnetic_order": "none"}, "notes_on_the_results": {"notes": ["At Cu2, a coarser mesh of k-points changes the gradient by 6%.", "By Löwdin's projections, Cu1's d orbitals hold 9.74 electrons, and dxy + dx²−y² − (dxz + dyz)/2 − dz² is −0.02, with z along the axis of Vzz; Cu2's d orbitals hold 9.75 electrons, and dxy + dx²−y² − (dxz + dyz)/2 − dz² is −0.01, with z along the axis of Vzz. These counts move charge from anions to cations, so they compare only between sites with like neighbours, and to about 0.03 electron. A positive imbalance makes Vzz more positive, but uneven p orbitals, which aren't counted, often outweigh it.", "At Ba, Sr, Sn1, Sn2, Sn3 and Sn4, a coarser mesh of k-points may change the gradient by up to a quarter, or by 0.04 × 10²¹ V/m² where it is small."]}, "run_times": {"this_property": ["r²SCAN single point with electric field gradients, 2 runs (8 atoms): 29 s (896 k-points) and 49 s (1,872 k-points) on 16 vCPUs (AMD EPYC).", "r²SCAN single point (8 atoms, 448 k-points): 69 s on 4 vCPUs (AMD EPYC).", "Together these used 25 vCPU-minutes."]}}